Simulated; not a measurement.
{"formula": "Pr2Mn3Cu9P7", "space_group": "P-6", "property": "orbital make-up of the electronic states", "method": {"name": "r²SCAN, with Löwdin's projections of the states", "program": "our DFT code", "known_error": "In our tests on 61 crystals, our DFT code and VASP agreed within 0.05 eV on a centre and 1 point on a share nine times in ten, but another choice of orbitals often changes a share by 10 to 60% of itself, and typically moves a centre by 0.1 eV, or by 0.3 for an early metal's d and 0.7 for a metal's p."}, "notes": ["Our DFT code projects the states on free atoms' orbitals, made orthogonal by Löwdin's method, and our own script averages over energy, so counts and shares are approximate.", "A shell's centre is the mean energy of the middle 80% of its filled states, over all its element's atoms, and its marks are the means around their 10% and 90% points. Its count includes its share of the bonds, so a formally empty shell has one too.", "Energies are from the Fermi level, and states are counted down to −12 eV, or −17 for Pr 5d and P 3p. A shell may have gaps between its marks, so its centre is a mean and needn't be a level. Weight in a distant band can pull a mark far out, and the centre too.", "Densities of states are of both spins, and are converged to about 5%, except beside narrow peaks and in dips. Those at the Fermi level are averaged over about 0.1 eV, so beside a steep edge they take in its tail.", "The rest of the states lies in shells that aren't named, such as most elements' outer s, or in no orbital, as between the atoms. Most metals' empty p shells aren't projected on, so their neighbours' counts and shares take in part of that weight.", "The d shell of Pr is wide enough to take in part of the neighbours' states, so its weight in the filled states and at the Fermi level can be too high.", "The remaining notes are on the crystal's structure and ground state.", "Pr is calculated as trivalent, with its 4f electrons held in the core, so their moment and levels are left out. Its PAW file is pslibrary's, regenerated with an added f projector that was set by agreement with VASP.", "r²SCAN can give a metal moments that are too large, or that the real one lacks, and can choose the wrong order."], "caution": "The crystal's structure or ground state is in some doubt; see the notes after the results.", "structure": {"cell": {"a": 9.583, "c": 3.861}, "sites": [["Pr", "1a", 0, 0, 0], ["Pr", "1d", "1/3", "2/3", 0.5], ["Mn", "3j", 0.4486, 0.2106, 0], ["Cu", "3j", 0.0925, 0.7155, 0], ["Cu", "3k", 0.0392, 0.2828, 0.5], ["Cu", "3k", 0.5061, 0.4528, 0.5], ["P", "1f", "2/3", "1/3", 0.5], ["P", "3j", 0.0763, 0.4497, 0], ["P", "3k", 0.252, 0.2159, 0.5]], "relaxed_in": "r²SCAN", "starting_structure": "a measured one from the Crystallography Open Database"}, "values": {"filled_shells": {"Pr 5d": {"electrons_per_atom": 2.4, "centre_eV": -3.95, "lower_mark_eV": null, "upper_mark_eV": -1.1}, "Mn 3d": {"electrons_per_atom": 5.6, "centre_eV": -3.56, "lower_mark_eV": -5.5, "upper_mark_eV": -1.6}, "Cu 3d": {"electrons_per_atom": 9.7, "centre_eV": -3.87, "lower_mark_eV": -5.4, "upper_mark_eV": -2.5}, "P 3p": {"electrons_per_atom": 4.2, "centre_eV": -4.58, "lower_mark_eV": -7.1, "upper_mark_eV": -1.2}}, "states_at_the_fermi_level_per_eV_per_atom": 0.09, "mean_states_per_eV_per_atom_in_ranges_from_the_fermi_level": {"−1.5 to 0 eV": 0.3, "−0.3 to 0 eV": 0.11, "0 to 0.3 eV": 0.11, "0 to 1.5 eV": 0.37}, "shares_at_the_fermi_level_percent": {"P 3p": 36, "Mn 3d": 19, "Cu 3d": 18, "Pr 5d": 16, "the rest": 11}, "states_at_the_fermi_level_per_eV_per_atom_of_its_element": {"Pr 5d": 0.15, "Mn 3d": 0.12, "Cu 3d": 0.037, "P 3p": 0.098}}, "ground_state": {"method": "r²SCAN", "program": "our DFT code", "energy_above_hull_meV_per_atom": 0, "magnetic_order_without_4f_moments": "ferrimagnetic", "kind_of_order_is_decided_in_this_method": false}, "notes_on_the_results": {"notes": ["Part of Pr 5d lies far down, among the s bands, which pull its lower mark down to −9.9 eV, so that isn't given as a value.", "Within 1.5 eV of the Fermi level the density of states, per eV and atom and averaged over about 0.1 eV, is highest (0.63) at the upper end of that range. Within 1.5 eV of the Fermi level it is lowest (0.086) at +0.05 eV.", "The remaining notes are on the crystal's structure and ground state.", "The magnetic order is undecided, since the lowest states are too close to rank with confidence.", "A non-collinear magnetic order, of which none was calculated, is likely to be lower.", "In its magnetic order, a distortion shifts atoms by up to 0.03 Å, which is averaged out in the structure that is given."]}, "run_times": {"this_property": ["Our DFT code, r²SCAN single point with density of states (21 atoms, 225 k-points, 1,088-point k-mesh for the density of states, spin-polarised): 11 min on 16 vCPUs (AMD EPYC)."]}}